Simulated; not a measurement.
{"formula": "BiNi2SnO6", "space_group": "R3", "property": "magnetic ground state among collinear orders", "method": {"name": "r²SCAN", "program": "dft", "known_error": "On oxides and halides that come out as metals without a U in our tests, it told rightly whether a magnet has a net moment or is an antiferromagnet in 25 of 44, and gave moments to 32 of 38 that have no magnetic order. Its competing phases and elements may have used any of our builds. Put on one zero, their energies agreed within 0.13 meV per atom in nine of ten, but about one magnetic run in fifty ended in another state."}, "notes": ["The moments are spins alone, and a site's is that within a sphere whose radius is about 0.4 of its atom's shortest bond.", "A label such as Ni1 counts that element's sites, in the structure's order.", "The values with spin–orbit coupling rest on a further run, with no atom moved and the spins started along c. All the others leave it out.", "Plain r²SCAN's moments in the antiferromagnetic metals that we tested were about right where the measured ones are large, but 1 to 2 μB too high where those are about 2 μB or less. Plain r²SCAN also gives moments, small or large, to many metals that have no magnetic order.", "Without a U, r²SCAN can turn an insulating oxide or halide with moments into a metal."], "caution": "Some of these results are doubtful; see the notes after them.", "structure": {"cell": {"a": 5.334, "c": 14.111}, "sites": [["Bi", "3a", 0, 0, 0], ["Ni", "3a", 0, 0, 0.2113], ["Ni", "3a", 0, 0, 0.7157], ["Sn", "3a", 0, 0, 0.509], ["O", "9b", 0.0294, 0.3531, 0.7843], ["O", "9b", 0.0704, 0.7122, 0.2803]], "relaxed_in": "r²SCAN", "starting_structure": "a calculated one from the Alexandria database"}, "values": {"magnetic_order": "antiferromagnetic", "kind_of_order_is_decided_in_this_method": true, "net_moment_μB_per_formula_unit": 0.0, "site_moments_μB": {"Bi": [0.07, -0.07], "Ni1": [1.53, -1.53], "Ni2": [1.65, -1.65], "O1": [0.15, -0.15], "O2": [0.14, -0.14]}, "with_spin_orbit": {"sizes_of_spin_moments_μB": {"Ni": {"from": 1.53, "to": 1.65}}}, "without_it_on_the_same_k_points": {"sizes_of_spin_moments_μB": {"Ni": {"from": 1.53, "to": 1.65}}}, "list_of_orders": [{"order": "the ground state's order (spins opposed in none of the Ni1–Ni2 pairs at 3.84 Å and all at 3.92 Å)", "energy_meV_per_magnetic_atom": -49}, {"order": "spins opposed in all of the Ni1–Ni2 pairs at 3.84 Å and all at 3.92 Å", "energy_meV_per_magnetic_atom": -40}, {"order": "spins opposed in 1/3 of the Ni1–Ni2 pairs at 3.84 Å and 2/3 at 3.92 Å", "energy_meV_per_magnetic_atom": -39}, {"order": "spins opposed in 2/3 of the Ni1–Ni2 pairs at 3.84 Å and 2/3 at 3.92 Å", "energy_meV_per_magnetic_atom": -37}, {"order": "parallel spins", "energy_meV_per_magnetic_atom": 0}]}, "ground_state": {"method": "r²SCAN", "program": "dft", "energy_above_hull_meV_per_atom": 103}, "notes_on_the_results": {"notes": ["By their coarse meshes of k-points, the list's energies can be several meV off.", "Spins are parallel out to 3.84 Å, and opposed in all of the Ni1–Ni2 pairs at 3.91 Å and in none of the Ni1–Ni1 pairs at 5.33 Å. The spins form (001) layers 2.4 Å apart, two up and two down. The pairs that O bridges at over 140° are Ni–O–Ni at 3.91 Å (144°), all opposed.", "This is the lowest state found from nine collinear starts. The list's distances and energies, per Ni, are from rougher runs with fewer k-points, on the structure relaxed from parallel spins. With the two compared states relaxed and with the full k-points, this state lies 55 meV per Ni below parallel spins. The list leaves out further states, from −21 up."]}}